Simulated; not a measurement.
{"formula": "Y6CoI10", "space_group": "P-1", "property": "electric field gradients and quadrupole couplings", "method": {"name": "r²SCAN+rVV10", "program": "dft", "known_error": "In our tests on 74 crystals, none a known magnet or with a U, 83 quadrupole couplings lay typically 10% from the measured ones, but small ones can be far off, and in four salts with nearly degenerate d orbitals Fe's Mössbauer splittings were mostly 1.6 to 3 times too large."}, "notes": ["The gradients are for atoms at rest. Vzz is the tensor's principal value of largest size. A coupling is the size of eQVzz/h, for the isotope's tabulated quadrupole moment Q (Stone, IAEA, INDC(NDS)-0833, 2021). A site's number counts its element's sites in the structure's order.", "Spin–orbit coupling is left out, which can move the gradients at and beside I. In our tests it moved some heavy elements' by next to nothing, and Bi's in Bi₂Se₃ by over half.", "The gradients are those of the magnetic state, whose order, uneven filling of the orbitals or slight distortion can give a site a gradient or an asymmetry that the structure's symmetry forbids. Where it makes a site's atoms differ, the largest is given. An NQR line leaves out the hyperfine field of that order, which would split it.", "The remaining notes are on the crystal's structure and ground state.", "Without a U, the gap in r²SCAN+rVV10 of a compound with moments on an open d shell can be several times too narrow.", "r²SCAN+rVV10 can choose the wrong magnetic order, or give one to a crystal that really has none."], "caution": "Some of these results are doubtful; see the notes after them.", "values": {"sites": {"Y1": {"Vzz_1e21_V_per_m2": -2.39, "asymmetry": 0.97}, "Y2": {"Vzz_1e21_V_per_m2": -7.14, "asymmetry": 0.33}, "Y3": {"Vzz_1e21_V_per_m2": -7.94, "asymmetry": 0.4}, "Co": {"Vzz_1e21_V_per_m2": 10.1, "asymmetry": 0.04, "isotope": "59Co", "quadrupole_coupling_size_MHz": 103, "highest_NQR_line_MHz": 22.0}, "I1": {"Vzz_1e21_V_per_m2": -18.1, "asymmetry": 0.93, "Vzz_axis": "at 89° to its shortest bond (to Y)", "isotope": "127I", "quadrupole_coupling_size_MHz": 301, "highest_NQR_line_MHz": 80.6}, "I2": {"Vzz_1e21_V_per_m2": 5.69, "asymmetry": 0.88, "Vzz_axis": "at 52° to its shortest bond (to Y)", "isotope": "127I", "quadrupole_coupling_size_MHz": 94.7, "highest_NQR_line_MHz": 25.5}, "I3": {"Vzz_1e21_V_per_m2": -19.0, "asymmetry": 0.87, "Vzz_axis": "at 87° to its shortest bond (to Y)", "isotope": "127I", "quadrupole_coupling_size_MHz": 316, "highest_NQR_line_MHz": 85.3}, "I4": {"Vzz_1e21_V_per_m2": -11.0, "asymmetry": 0.79, "Vzz_axis": "at 88° to its shortest bond (to Y)", "isotope": "127I", "quadrupole_coupling_size_MHz": 183, "highest_NQR_line_MHz": 50.1}, "I5": {"Vzz_1e21_V_per_m2": 10.0, "asymmetry": 0.4, "Vzz_axis": "at 67° to its shortest bond (to Y)", "isotope": "127I", "quadrupole_coupling_size_MHz": 166, "highest_NQR_line_MHz": 48.5}}}, "structure": {"cell": {"a": 7.581, "b": 9.44, "c": 9.558, "alpha": 107.65, "beta": 97.23, "gamma": 104.99}, "sites": [["Y", "2i", 0.0295, 0.7266, 0.9195], ["Y", "2i", 0.113, 0.0401, 0.7577], ["Y", "2i", 0.3517, 0.1257, 0.1661], ["Co", "1a", 0, 0, 0], ["I", "2i", 0.0872, 0.3741, 0.8164], ["I", "2i", 0.2112, 0.7325, 0.6447], ["I", "2i", 0.2699, 0.0918, 0.4679], ["I", "2i", 0.3591, 0.4607, 0.2772], ["I", "2i", 0.451, 0.8084, 0.0934]], "relaxed_in": "r²SCAN+rVV10", "starting_structure": "a calculated one from the Materials Project"}, "ground_state": {"method": "r²SCAN+rVV10", "program": "dft", "energy_above_hull_meV_per_atom": 1, "magnetic_order": "ferrimagnetic", "kind_of_order_is_decided_in_this_method": false}, "notes_on_the_results": {"notes": ["By Löwdin's projections, I1's p orbital along the axis of Vzz holds 1.87 electrons, and the two across it 1.74 each on average; I3's p orbital along the axis of Vzz holds 1.87 electrons, and the two across it 1.74 each on average; I4's p orbital along the axis of Vzz holds 1.85 electrons, and the two across it 1.75 each on average. These counts move charge from anions to cations, so they compare only between sites with like neighbours, and to about 0.03 electron. In our tests an imbalance of under 0.2 electron followed the gradient poorly.", "Where the asymmetry is near 1, Vzz's sign and axis say little.", "The remaining notes are on the crystal's structure and ground state.", "The magnetic order is undecided, since the lowest states are too close to rank with confidence.", "The gap depends on the order: in r²SCAN+rVV10 and on the same k-points, another state, with opposed spins and no net moment, has a gap that is 0.10 eV wider."]}, "run_times": {"this_property": ["r²SCAN+rVV10 single point with electric field gradients (17 atoms, 80 k-points, spin-polarised): 2.8 min on 16 vCPUs (AMD EPYC).", "r²SCAN+rVV10 single point (17 atoms, 80 k-points, spin-polarised): 3.0 min on 16 vCPUs (AMD EPYC).", "Together these used 93 vCPU-minutes."]}}